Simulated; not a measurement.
{"formula": "K2Mg2AsP", "space_group": "P4mm", "property": "point defect", "of": {"defect": "C on As's site"}, "method": {"name": "DD-RSH-CAM supercell at one k-point, with the atoms held where r²SCAN+rVV10 left them after a search in PBEsol, and corrected for its size", "program": "VASP 6.6.1, with our DFT code for the band gap and the permittivities, and pydefect 0.10.1 for the correction", "known_error": "Four deep acceptors' levels were 0.4 to 1.2 eV deeper than measured."}, "notes": ["Charges from +1 to −1 were calculated, in a supercell of 48 atoms whose images lie 11.8 Å apart. There, at one mean-value k-point, away from Γ, VASP relaxed ten defect structures with PBEsol, and then, with r²SCAN+rVV10, the best at each charge that the defect held. A relaxation stops, often at its first step in the second functional, once it is predicted to gain under 4 meV more in the first or 8 meV in the second, and that gain is counted. One that runs out of steps may have up to 50 meV left. The size correction (after Kumagai and Oba) uses a static permittivity of 8.2 to 11.2 by axis.", "Each charge's spin was chosen at a k-point that splits degenerate levels, and in PBEsol unless another came close there, so a higher one may be the true one. Only the nearest neighbours are listed, so longer bonds may be left out.", "The remaining notes are on the crystal's structure and ground state.", "The gap in r²SCAN+rVV10 is typically 20 to 30% too narrow, by our tests."], "structure": {"cell": {"a": 4.481, "c": 7.607}, "sites": [["K", "1a", 0, 0, 0], ["K", "1b", 0.5, 0.5, 0.2791], ["Mg", "2c", 0.5, 0, 0.645], ["As", "1a", 0, 0, 0.4495], ["P", "1b", 0.5, 0.5, 0.8278]], "relaxed_in": "r²SCAN+rVV10", "starting_structure": "a calculated one from the Open Quantum Materials Database"}, "values": {"host_band_gap_eV": 2.69, "stable_charges": [1, 0, -1], "transition_levels": [{"charges": "+1/0", "above_valence_band_eV": 0.56, "below_conduction_band_eV": 2.13}, {"charges": "0/-1", "above_valence_band_eV": 1.54, "below_conduction_band_eV": 1.15}]}, "ground_state": {"method": "r²SCAN+rVV10", "program": "our DFT code", "energy_above_hull_meV_per_atom": 2, "magnetic_order": "none"}, "notes_on_the_results": {"notes": ["VASP then ran DD-RSH-CAM on three of the defect's structures and on the perfect cell, with the atoms held. Those are the states that were stable in r²SCAN or might become so, and the hybrid hasn't tested any other charge. The valence-band top is the perfect cell's highest level, moved by r²SCAN's step from its k-point to the true top, and the gap of 2.7 eV is DD-RSH-CAM's by our DFT code. DD-RSH-CAM's share of exact exchange falls from 100% at short range to 18% at long range, which is the inverse of the crystal's electronic permittivity, and is half way between at 0.4 Å.", "As the Fermi level rises through the gap, the defect's charge goes from +1 to 0, then −1. (+1/0) lies 0.56 eV above the valence-band top and 2.13 eV below the conduction-band bottom. (0/−1) lies 1.54 eV above the valence-band top and 1.15 eV below the conduction-band bottom.", "Counting from the valence-band top, the study from r²SCAN+rVV10's energies, in HSE06's gap of 2.3 eV, has (+1/0) at 0.23 eV; (0/−1) at 1.18 eV. That puts (+1/0) 2.04 eV and (0/−1) 1.09 eV below HSE06's conduction-band bottom.", "At a charge of −1, it has 4 Mg at 2.20 Å and 4 K at 3.62 Å, where As had 4 Mg at 2.69 Å and 5 K at 3.42 Å (of which 1 K is now 3.92 Å away), and lies 0.6 Å off the site. At a charge of 0, with one unpaired electron and 79% of the atoms' spin on one C, it has 4 Mg at 2.24 Å, where As had 4 Mg at 2.69 Å and 5 K at 3.42 Å (of which 5 K are now 3.74 to 4.14 Å away), and lies 0.7 Å off the site. At a charge of +1, with two unpaired electrons and 71% of the atoms' spin on one C, it has 4 Mg at 2.27 Å, where As had 4 Mg at 2.69 Å and 5 K at 3.42 Å (of which 5 K are now 3.86 to 4.30 Å away), and lies 0.8 Å off the site."]}, "run_times": {"this_property": ["Our DFT code, r²SCAN DFPT permittivity and Born charges with their ground state (6 atoms, 100 k-points, further k-points of its own for the field's response): 42 s on 4 vCPUs (Intel Xeon).", "Our DFT code, RPA@r²SCAN dielectric matrix at one q-point with its ground state (6 atoms, 4 k-points, 637 empty bands, 150 eV screening cutoff): 10 s on 16 vCPUs (Intel Xeon).", "Our DFT code, DD-RSH-CAM single point (6 atoms, 75 k-points): 11 s on 16 vCPUs (AMD EPYC).", "Our DFT code, DD-RSH-CAM's screened stand-in single point with band energies (6 atoms, 75 k-points, bands at 1 k-point): 28 s on 16 vCPUs (Intel Xeon).", "Our DFT code, r²SCAN single point, 2 runs (6 atoms): 7 s (75 k-points) and 12 s (294 k-points) on 4 vCPUs (Intel Xeon).", "Our DFT code, r²SCAN single point with band energies, 3 runs (6 atoms): from 5 s (128 k-points, bands at 4 k-points) to 18 s (75 k-points, bands at 64 k-points) on 4 vCPUs, summing to 29 s.", "Our DFT code, HSE06 single point with band energies (6 atoms, 75 k-points, bands at 2 k-points): 14 s on 16 vCPUs (AMD EPYC).", "Our DFT code, r²SCAN DFPT Γ-point phonons, permittivity and Born charges with their ground state (6 atoms, 100 k-points, further k-points of its own for the field's response): 39 s on 4 vCPUs (AMD EPYC).", "pydefect, finite-size charge corrections, 11 runs: 2 to 3 s each on 4 vCPUs (AMD EPYC), summing to 28 s.", "Its runs, timed or not, include those on the perfect crystal, and the semilocal search for the defect's structures."]}}